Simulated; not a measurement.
{"material": "amorphous HfAl₂O₅", "defect": "Cu in place of Hf", "method": "These results are calculated by density functional theory, in the hybrid HSE06 unless a key names another functional. The film is modelled by 6 periodic cells, with no surface, which were chosen from 8 for a low energy and a wide gap. First the learned potential PET-MAD-S 1.6 quenched them from the melt at about 70 K/ps, with springs to keep hot anions from pairing. r²SCAN then aged each by keeping whichever of over 100 local disturbances lowered it, and r²SCAN+rVV10 relaxed it to zero stress. Plain r²SCAN then relaxed its atoms once more. Each site is a random Hf atom of a cell. The film only relaxes about the defect, and isn't melted or annealed with it, so an impurity that was there during growth may be bonded otherwise. Our plane-wave PAW DFT code relaxed each charge at fixed volume and spin, first in r²SCAN (500 eV) from distorted starts and from the neighbouring charges' structures, and then in HSE06 (450 eV) from the best of those, at the k-point (¼, ¼, ¼), with Γ too for the band edges. Spin–orbit coupling and zero-point motion are left out. Charged cells have Kumagai and Oba's correction, and vertical levels that of Gake et al., both in our own code, with the film's dielectric constants from perturbation theory in r²SCAN, at Γ in one to three of its cells.", "known_error": "In our tests, mostly on vacancies, H and main-group guests in oxides and nitrides, a site's thermodynamic level in HSE06 moved by 0.05 eV in VASP at the same structures (root mean square), by 0.2 in a cell four times as large, and by 0.2 with 60% more starts, which moved a mean of six sites by 0.1. Most hardly moved, and a few by 1 eV or more. Those starts moved HSE06's vertical levels by 0.4 eV, and formation energies in both HSE06 and r²SCAN by 0.2, apart from two sites in Si₃N₄. Where we compared them, HSE06's gaps of such cells lay from about 1.5 eV under measured ones (SiO₂ and AlN) to about 1 over (Nb₂O₅), so whether a level near an edge is in a real film's gap isn't settled.", "check_against_measurements": "In HSE06, eleven vertical levels in amorphous oxides were 0.9 eV from measured absorption, photoemission and detrapping energies (root mean square), which misses our bar of 0.6, though an absorption also has the attraction that these leave out. The error in a change was 1.2 eV, against 2.1 for predicting none. HSE06's thermodynamic levels in two silicate glasses failed against redox potentials in melts: under 80% of pairs were in order, and changes were worse than predicting none. A melt compensates each charge and these cells don't, and the errors follow the defect's charge, by about 1 eV for each unit.", "definitions": "A level is the Fermi level at which two relaxed charges are equal in energy, whatever barrier lies between them. A vertical level keeps the atoms of its first charge, and has no attraction between electron and hole. Each method's edges are its own highest filled and lowest empty levels of the same cell with nothing added. They can be tail states, and they and the film's own traps can lie on the miscoordinated atoms that a fast quench leaves. U is the level at which a charge gains an electron less that at which it loses one. It is given only at sites where every carrier is on or beside the defect, and the spin on the Cu changes in both steps with no bond between anions made or broken, so its mean needn't be the difference of the mean levels. A carrier counts as spread if under about half of it lies in a sphere of 15 atoms' volume. So small a cell can't hold a shallow, hydrogen-like state. A state with no unpaired electron is spin-restricted. Each method has its own state of each charge, which is the lowest that it found, except that one with a spread carrier has to be 0.7 eV lower to count, and one with a carrier trapped elsewhere 0.5 eV. Charges that weren't tried can be lower, as the film itself can trap further carriers. A bond is any contact within 0.45 Å of the covalent radii's sum that no third atom bridges at over 80°. Formation energies have the Fermi level at the method's own valence edge, and exchange atoms with fcc Cu and hcp Hf. They leave out what the glass itself gained, where undoing the defect shows a gain. If the Cu held all the change, its formal valence would be the charge plus 4. An atom's spin or share is that in its Voronoi cell.", "charges_tried": ["0", "−1", "−2", "−3"], "site": "4 of 6", "place_angstrom": [0.94, 0.61, 0.81], "bonds_of_the_Hf_that_was_there_in_r2scan": "O at 2.00, O at 2.01, O at 2.03, O at 2.05, O at 2.07, O at 2.20 Å", "the_host_cells_atoms_by_number_of_bonds_in_r2scan": {"Al": {"4": 11, "5": 14, "6": 3}, "Hf": {"5": 1, "6": 5, "7": 7, "8": 1}, "O": {"3": 56, "4": 14}}, "structure_before_relaxing_made_from_the_r2scan_host": {"lattice_angstrom": [[10.934, -0.14, -0.253], [-0.141, 10.723, 0.307], [-0.256, 0.307, 10.741]], "positions_angstrom": {"Al1": [0.9, 2.64, 5.91], "Al2": [6.84, 1.38, 4.79], "Al3": [3.0, 7.56, 7.32], "Al4": [10.13, 5.94, 3.9], "Al5": [8.46, 6.09, 8.1], "Al6": [3.9, 10.09, 0.85], "Al7": [1.89, 6.0, 2.63], "Al8": [7.35, 5.9, 5.12], "Al9": [3.39, 3.3, 1.44], "Al10": [8.33, 7.01, 1.86], "Al11": [2.04, 9.38, 3.43], "Al12": [5.08, 3.22, 9.23], "Al13": [4.95, 5.26, 10.71], "Al14": [5.94, 6.22, 2.27], "Al15": [8.97, 0.22, 1.01], "Al16": [9.82, 8.04, 5.86], "Al17": [10.55, 1.04, 7.69], "Al18": [1.89, 9.73, 9.58], "Al19": [10.2, 8.96, 8.16], "Al20": [4.28, 7.53, 0.59], "Al21": [4.8, 0.83, 2.6], "Al22": [3.01, 4.69, 5.43], "Al23": [5.06, 3.91, 3.64], "Al24": [5.84, 6.25, 7.98], "Al25": [6.7, 0.94, -0.03], "Al26": [0.56, 5.75, 6.93], "Al27": [4.24, 2.04, 6.36], "Al28": [8.37, 3.32, 3.87], "Hf29": [4.0, 7.22, 4.4], "Hf30": [5.2, 9.39, 6.72], "Hf31": [0.33, 3.38, 2.32], "Hf32": [2.12, 2.41, 9.11], "Hf33": [7.44, 0.82, 7.65], "Hf34": [1.56, 6.05, 10.22], "Hf35": [10.25, 0.5, 3.95], "Hf36": [8.27, 3.82, 0.59], "Hf37": [10.69, 8.16, 0.79], "Hf38": [6.69, 8.68, 10.14], "Hf39": [10.09, 3.58, 8.93], "Hf40": [7.44, 9.19, 4.22], "Hf41": [1.86, 10.45, 6.56], "O42": [3.47, 10.21, 2.67], "O43": [1.66, 6.58, 8.1], "O44": [9.22, 10.41, 8.23], "O45": [0.13, 1.85, 9.86], "O46": [1.21, 11.11, 8.51], "O47": [4.93, 4.64, 1.82], "O48": [6.63, 3.05, 3.89], "O49": [6.11, 0.31, 3.58], "O50": [8.25, 7.4, 5.01], "O51": [1.39, 4.44, 6.02], "O52": [7.1, 5.65, 6.84], "O53": [1.16, 10.37, 4.58], "O54": [1.91, 2.19, 1.54], "O55": [6.97, 10.4, 6.09], "O56": [7.01, 7.81, 2.64], "O57": [2.44, 1.8, 5.98], "O58": [3.19, 5.27, 3.77], "O59": [5.22, 0.73, 0.87], "O60": [6.11, 3.84, 10.69], "O61": [9.22, 3.45, 2.39], "O62": [10.06, 10.07, 0.39], "O63": [6.19, 1.78, 9.06], "O64": [8.75, 7.68, 0.3], "O65": [9.27, 7.61, 7.56], "O66": [0.29, 8.8, 9.83], "O67": [1.02, 6.71, 1.07], "O68": [3.43, 6.35, 10.47], "O69": [-0.01, 1.0, 6.14], "O70": [8.74, 4.92, 4.53], "O71": [2.76, 9.15, 8.17], "O72": [6.19, 1.91, 6.39], "O73": [0.29, 9.06, 6.97], "O74": [4.41, 7.23, 2.35], "O75": [7.53, 10.19, 0.2], "O76": [0.53, 2.8, 7.7], "O77": [6.3, 9.81, 8.47], "O78": [2.5, 0.6, 10.35], "O79": [4.18, 0.24, 6.24], "O80": [8.42, 4.79, 9.39], "O81": [3.49, 6.19, 6.14], "O82": [5.21, 9.02, 0.2], "O83": [3.61, 3.36, 10.44], "O84": [7.11, 7.07, 8.9], "O85": [5.04, 4.98, 8.83], "O86": [10.49, 1.15, 1.88], "O87": [10.36, 3.62, 0.23], "O88": [-0.1, 6.77, 5.61], "O89": [3.15, 8.67, 5.77], "O90": [0.32, 2.59, 4.22], "O91": [8.98, 2.14, 7.96], "O92": [8.61, 1.71, 4.59], "O93": [10.08, 5.15, 7.61], "O94": [7.62, 5.42, 1.79], "O95": [0.99, 9.52, 2.05], "O96": [8.11, 1.76, 0.65], "O97": [5.64, 8.34, 5.02], "O98": [4.2, 2.47, 2.83], "O99": [4.32, 3.54, 5.32], "O100": [2.15, 4.62, 1.44], "O101": [9.31, 9.54, 5.07], "O102": [4.77, 7.62, 7.74], "O103": [9.88, 7.18, 2.62], "O104": [5.92, 6.62, 0.36], "O105": [5.86, 5.68, 4.08], "O106": [2.15, 7.62, 3.52], "O107": [1.23, 4.25, 9.55], "O108": [3.85, 2.57, 8.04], "O109": [8.52, 10.3, 2.91], "O110": [0.46, 5.19, 3.32], "O111": [2.63, 8.92, 11.02], "Cu112": [0.94, 0.61, 0.81]}}, "gap_in_hse06_ev": 5.54, "gap_in_r2scan_ev": 4.41, "levels": [{"charges": "0/−1", "above_valence_edge_in_hse06_ev": 0.67, "below_conduction_edge_in_hse06_ev": 4.87, "above_valence_edge_in_r2scan_ev": 0.36}, {"charges": "−1/−2", "above_valence_edge_in_hse06_ev": 1.86, "below_conduction_edge_in_hse06_ev": 3.67, "above_valence_edge_in_r2scan_ev": 1.57}, {"charges": "−2/−3", "above_valence_edge_in_hse06_ev": 4.58, "below_conduction_edge_in_hse06_ev": 0.96, "above_valence_edge_in_r2scan_ev": 3.69}], "vertical_levels": [{"from_charge": "0", "to_charge": "−1", "above_valence_edge_in_hse06_ev": 1.73, "below_conduction_edge_in_hse06_ev": 3.81}, {"from_charge": "−1", "to_charge": "−2", "above_valence_edge_in_hse06_ev": 3.03, "below_conduction_edge_in_hse06_ev": 2.51}, {"from_charge": "−2", "to_charge": "−1", "above_valence_edge_in_hse06_ev": 0.76, "below_conduction_edge_in_hse06_ev": 4.78}, {"from_charge": "−2", "to_charge": "−3", "above_valence_edge_in_hse06_ev": 5.99, "below_conduction_edge_in_hse06_ev": -0.45, "notes_on_hse06": ["Here it lies within the conduction band."]}, {"from_charge": "−3", "to_charge": "−2", "above_valence_edge_in_hse06_ev": 2.78, "below_conduction_edge_in_hse06_ev": 2.76}], "u_by_charge_in_hse06_ev": {"−1": 1.2, "−2": 2.72}, "states_in_hse06": [{"charge": "0", "unpaired_electrons": 1, "carriers": "on or beside the defect", "lowest_of_the_charges_tried_at_fermi_levels": "below 0.67 eV", "formation_energy_in_r2scan_ev": 9.87, "bonds_of_the_added_Cu": "O at 1.81, O at 1.81, O at 1.90, O at 1.90, O at 1.97 Å", "atoms_with_most_spin": [{"atom": "O86", "spin": 0.47, "from_the_added_atom_angstrom": 2.0, "bonds": "Al at 1.93, Cu at 1.97, Hf at 2.19, Hf at 2.28 Å"}, {"atom": "Cu112", "spin": 0.31}], "other_minima": [{"uncorrected_energy_over_this_in_hse06_ev": 0.18, "unpaired_electrons": 3}, {"uncorrected_energy_over_this_in_hse06_ev": 0.19, "unpaired_electrons": 1}], "unpaired_electrons_tried_in_either_method": [1, 3], "starts": {"HSE06": 6, "r²SCAN": 16}, "largest_force_ev_per_angstrom": 0.038, "relaxed_positions_of_atoms_that_moved_over_0.15_angstrom": {"Al11": [2.0, 9.49, 3.31], "Al19": [10.36, 9.05, 8.1], "Hf32": [2.15, 2.54, 9.46], "Hf34": [1.46, 6.37, 10.02], "O46": [0.79, 10.67, 8.55], "O54": [1.9, 2.05, 1.07], "O62": [10.12, 10.15, 0.25], "O66": [0.31, 8.47, 9.82], "O73": [0.31, 8.97, 6.81], "O76": [0.65, 2.72, 7.85], "O78": [2.71, 0.57, 10.02], "O83": [3.67, 3.55, 10.51], "O95": [0.9, 9.75, 1.98], "O100": [2.1, 4.39, 1.75], "O107": [1.17, 4.47, 9.64], "Cu112": [0.74, 0.61, 0.66]}}, {"charge": "−1", "unpaired_electrons": 0, "carriers": "on or beside the defect", "lowest_of_the_charges_tried_at_fermi_levels": "above 0.67 eV and below 1.86 eV", "formation_energy_in_r2scan_ev": 10.22, "correction_included_in_hse06_ev": 0.33, "bonds_of_the_added_Cu": "O at 1.79, O at 1.81, O at 1.90, O at 1.92, O at 2.14 Å", "other_minima": [{"uncorrected_energy_over_this_in_hse06_ev": 0.18, "unpaired_electrons": 2}], "unpaired_electrons_tried_in_either_method": [0, 2], "starts": {"HSE06": 2, "r²SCAN": 11}, "largest_force_ev_per_angstrom": 0.019, "relaxed_positions_of_atoms_that_moved_over_0.15_angstrom": {"Al9": [3.31, 3.15, 1.45], "Al11": [2.0, 9.47, 3.29], "Al19": [10.38, 9.05, 8.1], "Hf32": [2.15, 2.51, 9.45], "Hf34": [1.46, 6.37, 10.02], "O43": [1.66, 6.61, 7.95], "O46": [0.81, 10.65, 8.54], "O54": [1.96, 1.97, 0.97], "O66": [0.32, 8.45, 9.81], "O73": [0.32, 8.97, 6.81], "O76": [0.66, 2.74, 7.84], "O78": [2.81, 0.56, 9.93], "O83": [3.67, 3.55, 10.51], "O87": [10.29, 3.47, 0.24], "O95": [0.93, 9.7, 1.96], "O100": [2.06, 4.32, 1.78], "O107": [1.16, 4.47, 9.66], "Cu112": [0.74, 0.56, 0.61]}}, {"charge": "−2", "unpaired_electrons": 1, "carriers": "on or beside the defect", "lowest_of_the_charges_tried_at_fermi_levels": "above 1.86 eV and below 4.58 eV", "formation_energy_in_r2scan_ev": 11.79, "correction_included_in_hse06_ev": 0.94, "bonds_of_the_added_Cu": "O at 1.90, O at 1.93, O at 1.99, O at 2.01, O at 2.14 Å", "atoms_with_most_spin": [{"atom": "Cu112", "spin": 0.71}, {"atom": "O62", "spin": 0.12, "from_the_added_atom_angstrom": 1.9, "bonds": "Al at 1.79, Cu at 1.90, Hf at 2.03 Å"}], "unpaired_electrons_tried_in_either_method": [1], "starts": {"HSE06": 1, "r²SCAN": 10}, "largest_force_ev_per_angstrom": 0.014, "relaxed_positions_of_atoms_that_moved_over_0.15_angstrom": {"Al19": [10.37, 9.07, 8.1], "Hf31": [0.33, 3.24, 2.27], "Hf32": [2.1, 2.52, 9.49], "Hf34": [1.46, 6.39, 10.03], "O43": [1.66, 6.62, 7.94], "O46": [0.81, 10.67, 8.54], "O54": [2.0, 2.05, 0.97], "O66": [0.33, 8.46, 9.79], "O73": [0.32, 8.97, 6.81], "O76": [0.66, 2.78, 7.78], "O78": [2.79, 0.56, 9.95], "O83": [3.69, 3.57, 10.5], "O100": [2.09, 4.37, 1.77], "O107": [1.16, 4.49, 9.65], "Cu112": [0.78, 0.52, 0.63]}}, {"charge": "−3", "unpaired_electrons": 0, "carriers": "on or beside the defect", "lowest_of_the_charges_tried_at_fermi_levels": "above 4.58 eV", "formation_energy_in_r2scan_ev": 15.49, "correction_included_in_hse06_ev": 1.86, "bonds_of_the_added_Cu": "O at 2.03, O at 2.05, O at 2.16, O at 2.23, O at 2.33 Å", "unpaired_electrons_tried_in_either_method": [0, 2], "starts": {"HSE06": 1, "r²SCAN": 11}, "largest_force_ev_per_angstrom": 0.043, "relaxed_positions_of_atoms_that_moved_over_0.15_angstrom": {"Al15": [9.17, 0.24, 0.93], "Al19": [10.37, 9.09, 8.1], "Hf31": [0.36, 3.24, 2.23], "Hf32": [2.03, 2.51, 9.55], "Hf34": [1.44, 6.4, 10.03], "O43": [1.66, 6.62, 7.93], "O46": [0.8, 10.7, 8.55], "O54": [2.03, 2.15, 0.95], "O62": [10.07, 9.96, 0.23], "O66": [0.34, 8.45, 9.77], "O73": [0.32, 8.99, 6.81], "O78": [2.83, 0.57, 9.94], "O83": [3.7, 3.61, 10.49], "O95": [0.7, 9.41, 2.3], "O100": [2.11, 4.42, 1.76], "O107": [1.15, 4.52, 9.63], "Cu112": [1.08, 0.36, 0.83]}}]}